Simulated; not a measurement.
{"material": "monolayer BiOBr on TaN(100)", "family": "contacts to monolayer semiconductors", "design": {"channel": "BiOBr", "contact": "TaN", "face": null}, "system": "monolayer BiOBr on TaN(100)", "channel": "BiOBr", "contact": "TaN", "contact_structure": "rock salt", "contact_face": "(100)", "method": "One unstrained sheet on a slab of the contact, relaxed in r²SCAN+rVV10 by our DFT code, with 0.1 eV of Gaussian smearing, from a structure that the learned potential PET-MAD had chosen and relaxed. The Fermi level and the electrostatic potential are from r²SCAN+rVV10 single points in our DFT code. The work of separation is from r²SCAN+rVV10 single points on the whole and its two parts, in our DFT code. The free sheet's HSE06 band edges, from our DFT code, with spin–orbit shifts from HSE06 runs with and without the coupling in our DFT code, are placed by the electrostatic potential at the sheet's innermost atoms. The values are the cells' weighted mean. The check against measurements used spin–orbit shifts from r²SCAN+rVV10 in VASP, and wasn't repeated with the shifts that are used here.", "check_against_measurements": {"summary": "Against published spectra of 18 monolayers on clean conductors (such as those of Bruix et al.), hole barriers were 0.20 eV off (root mean square, and 0.64 at worst), and the change from one channel to another 0.13 eV off, while three monolayer transistors' electron barriers (Xing et al. and Liu et al.) were 0.16 to 0.63 eV under the calculated ones. The change from one contact to another is much less sure: in those spectra it was 0.23 eV off, no better than predicting no change (0.20), and in devices, mostly of thicker flakes that were calculated as one sheet, it was 0.34 eV off against 0.42, a gain that rests on one laboratory's series, with only 5 of 14 large calculated changes measured at half their size or more. One more measured contact gave no result, as its relaxation didn't settle. A later comparison, with one spectrum each of MoSSe, WSSe, PtTe₂, phosphorene, arsenene and PbI₂ (such as that of Sakano et al.), was worse: their hole barriers were 0.38 eV off (0.73 for phosphorene), and a change of channel 0.41 eV, against 0.73 for predicting none. Beyond those, only the dichalcogenides of Mo and W, PtSe₂, InSe and GaSe were compared. The other properties, the metallic compounds and most of the other contacts weren't.", "properties": {"electron barrier": {"bar": "missed, with an error of 0.23 eV in a change of contact in spectra, against 0.20 for predicting no change, though it met the bar in devices and, over all the spectra, for a change of channel", "least_change_taken_as_resolved": "0.45 eV"}, "hole barrier": {"bar": "missed, with an error of 0.23 eV in a change of contact in spectra, against 0.20 for predicting no change, though it met the bar in devices and, over all the spectra, for a change of channel", "least_change_taken_as_resolved": "0.45 eV"}}, "failed": {"a barrier's change between two contacts, against spectra": "an error in a change of 0.23 eV, against a bar of 0.40 and 0.20 for predicting no change, though it beat that against devices"}}, "limits": "This is an ideal, clean and static contact to an undoped sheet, unlike a metal that is evaporated straight onto one. The free sheet's edges are moved rigidly, which leaves out the contact's screening of the gap and the mixing of their states. Barriers read from transistors can be far lower. Only pure Fe, Co and Ni have spin, and no charge density wave is looked for, though a contact's free top layer can relax into one. The sheet can shift one thin slab's work function by up to about 0.3 eV.", "caution": "Some of these results are doubtful; see the notes after them.", "definitions": "The electron barrier is the sheet's conduction edge less the Fermi level, and the hole barrier the Fermi level less its valence edge. The spacing is between the two facing planes of atoms. The work of separation parts the two without letting either relax.", "free_sheet": {"structure": "matlockite type", "lattice_A": [3.898, 3.898], "ionisation_energy_eV": 7.879, "electron_affinity_eV": 4.886}, "values": {"electron_barrier_eV": -0.888, "hole_barrier_eV": 3.882, "work_function_of_slab_underside_eV": 3.054, "vacuum_level_change_on_adding_sheet_eV": 1.04, "rigid_work_of_separation_J_per_m2": null, "spacing_between_outer_planes_A": 2.839}, "cells": [{"contact_thickness": "4 planes", "contact_strains": [-0.0065, -0.0065], "area_A2": 75.99, "weight": 0.5, "values": {"electron_barrier_eV": -0.896, "hole_barrier_eV": 3.889, "work_function_of_slab_underside_eV": 2.977, "vacuum_level_change_on_adding_sheet_eV": 1.092, "rigid_work_of_separation_J_per_m2": null, "spacing_between_outer_planes_A": 2.87}, "largest_force_eV_per_A": 0.034, "structure_from_learned_potential": {"cell_A": [[3.898, 7.797, 0.0], [-7.797, 3.898, 0.0], [0.0, 0.0, 29.716]], "symbols": ["Bi", "Br", "Bi", "O", "O", "Br", "Bi", "Br", "Bi", "O", "O", "Br", "Bi", "Br", "Bi", "O", "O", "Br", "Bi", "Br", "Bi", "O", "O", "Br", "Bi", "Br", "Bi", "O", "O", "Br", "Ta", "Ta", "Ta", "Ta", "Ta", "Ta", "Ta", "Ta", "N", "N", "N", "N", "N", "N", "N", "N", "Ta", "Ta", "Ta", "Ta", "Ta", "Ta", "Ta", "Ta", "N", "N", "N", "N", "N", "N", "N", "N", "Ta", "Ta", "Ta", "Ta", "Ta", "Ta", "Ta", "Ta", "N", "N", "N", "N", "N", "N", "N", "N", "Ta", "Ta", "Ta", "Ta", "Ta", "Ta", "Ta", "Ta", "N", "N", "N", "N", "N", "N", "N", "N"], "positions_A": [[-3.908, 10.718, 21.123], [-1.953, 12.667, 22.716], [-1.961, 12.67, 18.644], [-3.902, 12.672, 19.84], [-1.956, 10.714, 19.829], [-3.865, 10.868, 16.836], [-3.909, 14.611, 21.123], [-1.951, 16.556, 22.716], [-1.951, 16.564, 18.645], [-3.906, 16.562, 19.831], [-1.968, 14.617, 19.854], [-4.065, 14.65, 16.826], [-0.006, 6.818, 21.123], [1.942, 8.763, 22.714], [1.94, 8.765, 18.615], [-0.011, 8.756, 19.839], [1.95, 6.811, 19.84], [0.157, 6.773, 16.827], [-0.007, 10.712, 21.122], [1.936, 12.664, 22.716], [1.935, 12.661, 18.646], [-0.012, 12.652, 19.854], [1.933, 10.717, 19.838], [-0.046, 10.545, 16.82], [-0.009, 14.613, 21.132], [1.939, 16.554, 22.716], [1.942, 16.556, 18.644], [-0.002, 16.572, 19.855], [1.953, 14.606, 19.854], [-0.002, 14.611, 17.059], [0.878, 6.828, 13.809], [1.942, 3.885, 13.762], [-2.94, 8.75, 13.762], [-1.971, 5.841, 13.762], [-0.901, 2.897, 13.809], [-0.028, -0.093, 13.807], [-4.884, 4.867, 13.762], [-3.899, 2.023, 13.811], [0.993, 1.88, 14.06], [-5.862, 2.913, 14.055], [-2.876, 3.917, 14.057], [-1.96, 0.965, 14.071], [2.855, 5.809, 14.059], [-3.914, 6.811, 14.034], [-1.014, 7.847, 14.06], [-0.014, 4.865, 14.054], [-1.949, 0.975, 11.827], [2.924, 5.848, 11.827], [-5.848, 2.924, 11.827], [-0.975, 7.797, 11.827], [0.0, 4.873, 11.827], [0.975, 1.949, 11.827], [-3.898, 6.822, 11.827], [-2.924, 3.898, 11.827], [1.949, 3.898, 11.548], [-4.873, 4.873, 11.548], [-1.949, 5.848, 11.548], [-0.975, 2.924, 11.548], [0.0, 0.0, 11.548], [-2.924, 8.772, 11.548], [-3.898, 1.949, 11.548], [0.975, 6.822, 11.548], [-0.975, 2.924, 9.296], [0.0, 0.0, 9.296], [-4.873, 4.873, 9.296], [-3.898, 1.949, 9.296], [0.975, 6.822, 9.296], [1.949, 3.898, 9.296], [-2.924, 8.772, 9.296], [-1.949, 5.848, 9.296], [2.924, 5.848, 9.562], [-3.898, 6.822, 9.562], [-0.975, 7.797, 9.562], [0.0, 4.873, 9.562], [0.975, 1.949, 9.562], [-5.848, 2.924, 9.562], [-2.924, 3.898, 9.562], [-1.949, 0.975, 9.562], [0.0, 4.873, 7.363], [0.975, 1.949, 7.363], [-3.898, 6.822, 7.363], [-2.924, 3.898, 7.363], [-1.949, 0.975, 7.363], [2.924, 5.848, 7.363], [-5.848, 2.924, 7.363], [-0.975, 7.797, 7.363], [0.0, 0.0, 7.0], [-2.924, 8.772, 7.0], [-3.898, 1.949, 7.0], [0.975, 6.822, 7.0], [1.949, 3.898, 7.0], [-4.873, 4.873, 7.0], [-1.949, 5.848, 7.0], [-0.975, 2.924, 7.0]]}, "structure_after_dft": {"cell_A": [[3.898, 7.797, 0.0], [-7.797, 3.898, 0.0], [0.0, 0.0, 29.716]], "symbols": ["Bi", "Br", "Bi", "O", "O", "Br", "Bi", "Br", "Bi", "O", "O", "Br", "Bi", "Br", "Bi", "O", "O", "Br", "Bi", "Br", "Bi", "O", "O", "Br", "Bi", "Br", "Bi", "O", "O", "Br", "Ta", "Ta", "Ta", "Ta", "Ta", "Ta", "Ta", "Ta", "N", "N", "N", "N", "N", "N", "N", "N", "Ta", "Ta", "Ta", "Ta", "Ta", "Ta", "Ta", "Ta", "N", "N", "N", "N", "N", "N", "N", "N", "Ta", "Ta", "Ta", "Ta", "Ta", "Ta", "Ta", "Ta", "N", "N", "N", "N", "N", "N", "N", "N", "Ta", "Ta", "Ta", "Ta", "Ta", "Ta", "Ta", "Ta", "N", "N", "N", "N", "N", "N", "N", "N"], "positions_A": [[-3.904, 10.718, 21.039], [-1.951, 12.675, 22.609], [-1.959, 12.674, 18.569], [-3.902, 12.683, 19.771], [-1.955, 10.714, 19.751], [-3.862, 10.896, 16.815], [-3.909, 14.612, 21.039], [-1.944, 16.556, 22.609], [-1.945, 16.565, 18.569], [-3.905, 16.561, 19.751], [-1.971, 14.619, 19.779], [-4.088, 14.653, 16.809], [-0.002, 6.815, 21.039], [1.942, 8.764, 22.614], [1.943, 8.764, 18.544], [-0.008, 8.745, 19.77], [1.963, 6.813, 19.77], [0.176, 6.776, 16.814], [-0.006, 10.709, 21.038], [1.93, 12.668, 22.609], [1.932, 12.66, 18.569], [-0.013, 12.648, 19.779], [1.923, 10.716, 19.77], [-0.045, 10.531, 16.809], [-0.006, 14.612, 21.045], [1.938, 16.549, 22.609], [1.946, 16.55, 18.569], [0.0, 16.576, 19.778], [1.958, 14.606, 19.778], [-0.007, 14.61, 17.028], [0.927, 6.842, 13.862], [1.939, 3.898, 13.804], [-2.926, 8.779, 13.804], [-1.942, 5.851, 13.804], [-0.925, 2.902, 13.864], [-0.023, -0.048, 13.862], [-4.87, 4.862, 13.804], [-3.879, 1.999, 13.864], [1.008, 1.911, 14.138], [-5.85, 2.923, 14.134], [-2.885, 3.93, 14.139], [-1.951, 0.974, 14.175], [2.887, 5.816, 14.138], [-3.901, 6.822, 14.091], [-1.006, 7.834, 14.138], [-0.002, 4.873, 14.134], [-1.949, 0.975, 11.909], [2.924, 5.848, 11.909], [-5.848, 2.924, 11.909], [-0.975, 7.797, 11.909], [0.0, 4.873, 11.909], [0.975, 1.949, 11.909], [-3.898, 6.822, 11.909], [-2.924, 3.898, 11.909], [1.949, 3.898, 11.618], [-4.873, 4.873, 11.618], [-1.949, 5.848, 11.618], [-0.975, 2.924, 11.618], [0.0, 0.0, 11.618], [-2.924, 8.772, 11.618], [-3.898, 1.949, 11.618], [0.975, 6.822, 11.618], [-0.975, 2.924, 9.331], [0.0, 0.0, 9.331], [-4.873, 4.873, 9.331], [-3.898, 1.949, 9.331], [0.975, 6.822, 9.331], [1.949, 3.898, 9.331], [-2.924, 8.772, 9.331], [-1.949, 5.848, 9.331], [2.924, 5.848, 9.589], [-3.898, 6.822, 9.589], [-0.975, 7.797, 9.589], [0.0, 4.873, 9.589], [0.975, 1.949, 9.589], [-5.848, 2.924, 9.589], [-2.924, 3.898, 9.589], [-1.949, 0.975, 9.589], [0.0, 4.873, 7.421], [0.975, 1.949, 7.421], [-3.898, 6.822, 7.421], [-2.924, 3.898, 7.421], [-1.949, 0.975, 7.421], [2.924, 5.848, 7.421], [-5.848, 2.924, 7.421], [-0.975, 7.797, 7.421], [0.0, 0.0, 7.032], [-2.924, 8.772, 7.032], [-3.898, 1.949, 7.032], [0.975, 6.822, 7.032], [1.949, 3.898, 7.032], [-4.873, 4.873, 7.032], [-1.949, 5.848, 7.032], [-0.975, 2.924, 7.032]]}}, {"contact_thickness": "5 planes", "contact_strains": [-0.0065, -0.0065], "area_A2": 75.99, "weight": 0.5, "values": {"electron_barrier_eV": -0.881, "hole_barrier_eV": 3.874, "work_function_of_slab_underside_eV": 3.132, "vacuum_level_change_on_adding_sheet_eV": 0.988, "rigid_work_of_separation_J_per_m2": null, "spacing_between_outer_planes_A": 2.807}, "largest_force_eV_per_A": 0.031, "structure_from_learned_potential": {"cell_A": [[3.898, 7.797, 0.0], [-7.797, 3.898, 0.0], [0.0, 0.0, 31.942]], "symbols": ["Bi", "Br", "Bi", "O", "O", "Br", "Bi", "Br", "Bi", "O", "O", "Br", "Bi", "Br", "Bi", "O", "O", "Br", "Bi", "Br", "Bi", "O", "O", "Br", "Bi", "Br", "Bi", "O", "O", "Br", "Ta", "Ta", "Ta", "Ta", "Ta", "Ta", "Ta", "Ta", "N", "N", "N", "N", "N", "N", "N", "N", "Ta", "Ta", "Ta", "Ta", "Ta", "Ta", "Ta", "Ta", "N", "N", "N", "N", "N", "N", "N", "N", "Ta", "Ta", "Ta", "Ta", "Ta", "Ta", "Ta", "Ta", "N", "N", "N", "N", "N", "N", "N", "N", "Ta", "Ta", "Ta", "Ta", "Ta", "Ta", "Ta", "Ta", "N", "N", "N", "N", "N", "N", "N", "N", "Ta", "Ta", "Ta", "Ta", "Ta", "Ta", "Ta", "Ta", "N", "N", "N", "N", "N", "N", "N", "N"], "positions_A": [[-3.03, 10.131, 23.356], [-1.087, 12.078, 24.942], [-1.092, 12.076, 20.872], [-3.032, 12.081, 22.075], [-1.084, 10.133, 22.063], [-3.072, 10.098, 19.178], [-3.031, 14.03, 23.359], [-1.078, 15.972, 24.941], [-1.078, 15.979, 20.88], [-3.022, 15.99, 22.075], [-1.073, 14.024, 22.073], [-3.042, 14.087, 19.211], [0.864, 6.238, 23.355], [2.823, 8.182, 24.941], [2.819, 8.183, 20.872], [0.865, 8.185, 22.059], [2.811, 6.236, 22.064], [0.923, 6.328, 18.978], [0.866, 10.13, 23.35], [2.82, 12.073, 24.942], [2.824, 12.08, 20.879], [0.865, 12.071, 22.057], [2.808, 10.132, 22.077], [0.691, 10.072, 18.958], [0.865, 14.025, 23.354], [2.811, 15.977, 24.941], [2.809, 15.977, 20.858], [0.865, 15.967, 22.076], [2.824, 14.02, 22.066], [1.045, 13.944, 19.04], [0.933, 6.71, 16.085], [1.985, 3.97, 16.024], [-2.959, 8.708, 16.031], [-1.939, 5.945, 16.056], [-0.997, 2.841, 16.023], [0.06, 0.061, 16.023], [-4.915, 4.798, 16.022], [-3.817, 2.025, 16.078], [1.011, 2.009, 16.128], [-5.848, 2.854, 16.164], [-2.884, 3.978, 16.148], [-1.959, 0.886, 16.169], [2.96, 5.91, 16.17], [-3.948, 6.773, 16.145], [-0.932, 7.871, 16.209], [-0.056, 4.796, 16.18], [-1.949, 0.975, 13.829], [2.924, 5.848, 13.829], [-5.848, 2.924, 13.829], [-0.975, 7.797, 13.829], [0.0, 4.873, 13.829], [0.975, 1.949, 13.829], [-3.898, 6.822, 13.829], [-2.924, 3.898, 13.829], [1.949, 3.898, 14.042], [-4.873, 4.873, 14.042], [-1.949, 5.848, 14.042], [-0.975, 2.924, 14.042], [0.0, 0.0, 14.042], [-2.924, 8.772, 14.042], [-3.898, 1.949, 14.042], [0.975, 6.822, 14.042], [-0.975, 2.924, 11.842], [0.0, 0.0, 11.842], [-4.873, 4.873, 11.842], [-3.898, 1.949, 11.842], [0.975, 6.822, 11.842], [1.949, 3.898, 11.842], [-2.924, 8.772, 11.842], [-1.949, 5.848, 11.842], [2.924, 5.848, 11.529], [-3.898, 6.822, 11.529], [-0.975, 7.797, 11.529], [0.0, 4.873, 11.529], [0.975, 1.949, 11.529], [-5.848, 2.924, 11.529], [-2.924, 3.898, 11.529], [-1.949, 0.975, 11.529], [0.0, 4.873, 9.298], [0.975, 1.949, 9.298], [-3.898, 6.822, 9.298], [-2.924, 3.898, 9.298], [-1.949, 0.975, 9.298], [2.924, 5.848, 9.298], [-5.848, 2.924, 9.298], [-0.975, 7.797, 9.298], [0.0, 0.0, 9.585], [-2.924, 8.772, 9.585], [-3.898, 1.949, 9.585], [0.975, 6.822, 9.585], [1.949, 3.898, 9.585], [-4.873, 4.873, 9.585], [-1.949, 5.848, 9.585], [-0.975, 2.924, 9.585], [0.975, 6.822, 7.369], [1.949, 3.898, 7.369], [-2.924, 8.772, 7.369], [-1.949, 5.848, 7.369], [-0.975, 2.924, 7.369], [3.898, 7.797, 7.369], [-4.873, 4.873, 7.369], [-3.898, 1.949, 7.369], [0.975, 1.949, 7.0], [-5.848, 2.924, 7.0], [-2.924, 3.898, 7.0], [-1.949, 0.975, 7.0], [2.924, 5.848, 7.0], [-3.898, 6.822, 7.0], [-0.975, 7.797, 7.0], [0.0, 4.873, 7.0]]}, "structure_after_dft": {"cell_A": [[3.898, 7.797, 0.0], [-7.797, 3.898, 0.0], [0.0, 0.0, 31.942]], "symbols": ["Bi", "Br", "Bi", "O", "O", "Br", "Bi", "Br", "Bi", "O", "O", "Br", "Bi", "Br", "Bi", "O", "O", "Br", "Bi", "Br", "Bi", "O", "O", "Br", "Bi", "Br", "Bi", "O", "O", "Br", "Ta", "Ta", "Ta", "Ta", "Ta", "Ta", "Ta", "Ta", "N", "N", "N", "N", "N", "N", "N", "N", "Ta", "Ta", "Ta", "Ta", "Ta", "Ta", "Ta", "Ta", "N", "N", "N", "N", "N", "N", "N", "N", "Ta", "Ta", "Ta", "Ta", "Ta", "Ta", "Ta", "Ta", "N", "N", "N", "N", "N", "N", "N", "N", "Ta", "Ta", "Ta", "Ta", "Ta", "Ta", "Ta", "Ta", "N", "N", "N", "N", "N", "N", "N", "N", "Ta", "Ta", "Ta", "Ta", "Ta", "Ta", "Ta", "Ta", "N", "N", "N", "N", "N", "N", "N", "N"], "positions_A": [[-2.969, 10.07, 23.262], [-1.024, 12.026, 24.836], [-1.034, 12.026, 20.776], [-2.965, 12.024, 21.983], [-1.036, 10.074, 21.982], [-3.03, 9.935, 18.975], [-2.962, 13.977, 23.27], [-1.017, 15.916, 24.836], [-1.01, 15.909, 20.782], [-2.954, 15.936, 21.989], [-1.004, 13.964, 21.98], [-2.955, 14.079, 19.125], [0.941, 6.188, 23.257], [2.89, 8.139, 24.837], [2.892, 8.144, 20.777], [0.933, 8.139, 21.979], [2.887, 6.187, 21.966], [0.963, 6.303, 19.001], [0.924, 10.078, 23.256], [2.892, 12.017, 24.837], [2.9, 12.018, 20.785], [0.925, 12.014, 21.965], [2.879, 10.076, 21.992], [0.783, 10.023, 18.981], [0.942, 13.965, 23.263], [2.879, 15.922, 24.841], [2.874, 15.918, 20.776], [0.935, 15.905, 22.001], [2.896, 13.974, 21.994], [1.108, 13.863, 18.984], [0.936, 6.829, 16.27], [1.945, 3.88, 16.194], [-2.91, 8.791, 16.244], [-1.946, 5.874, 16.259], [-0.97, 2.92, 16.19], [0.013, -0.011, 16.195], [-4.877, 4.881, 16.181], [-3.887, 1.916, 16.26], [0.973, 1.943, 16.126], [-5.828, 2.928, 16.162], [-2.923, 3.901, 16.171], [-1.936, 0.964, 16.207], [2.912, 5.848, 16.176], [-3.9, 6.83, 16.162], [-0.987, 7.804, 16.292], [0.0, 4.863, 16.213], [-1.949, 0.975, 13.861], [2.924, 5.848, 13.861], [-5.848, 2.924, 13.861], [-0.975, 7.797, 13.861], [0.0, 4.873, 13.861], [0.975, 1.949, 13.861], [-3.898, 6.822, 13.861], [-2.924, 3.898, 13.861], [1.949, 3.898, 14.182], [-4.873, 4.873, 14.182], [-1.949, 5.848, 14.182], [-0.975, 2.924, 14.182], [0.0, 0.0, 14.182], [-2.924, 8.772, 14.182], [-3.898, 1.949, 14.182], [0.975, 6.822, 14.182], [-0.975, 2.924, 11.922], [0.0, 0.0, 11.922], [-4.873, 4.873, 11.922], [-3.898, 1.949, 11.922], [0.975, 6.822, 11.922], [1.949, 3.898, 11.922], [-2.924, 8.772, 11.922], [-1.949, 5.848, 11.922], [2.924, 5.848, 11.551], [-3.898, 6.822, 11.551], [-0.975, 7.797, 11.551], [0.0, 4.873, 11.551], [0.975, 1.949, 11.551], [-5.848, 2.924, 11.551], [-2.924, 3.898, 11.551], [-1.949, 0.975, 11.551], [0.0, 4.873, 9.357], [0.975, 1.949, 9.357], [-3.898, 6.822, 9.357], [-2.924, 3.898, 9.357], [-1.949, 0.975, 9.357], [2.924, 5.848, 9.357], [-5.848, 2.924, 9.357], [-0.975, 7.797, 9.357], [0.0, 0.0, 9.621], [-2.924, 8.772, 9.621], [-3.898, 1.949, 9.621], [0.975, 6.822, 9.621], [1.949, 3.898, 9.621], [-4.873, 4.873, 9.621], [-1.949, 5.848, 9.621], [-0.975, 2.924, 9.621], [0.975, 6.822, 7.438], [1.949, 3.898, 7.438], [-2.924, 8.772, 7.438], [-1.949, 5.848, 7.438], [-0.975, 2.924, 7.438], [3.898, 7.797, 7.438], [-4.873, 4.873, 7.438], [-3.898, 1.949, 7.438], [0.975, 1.949, 7.037], [-5.848, 2.924, 7.037], [-2.924, 3.898, 7.037], [-1.949, 0.975, 7.037], [2.924, 5.848, 7.037], [-3.898, 6.822, 7.037], [-0.975, 7.797, 7.037], [0.0, 4.873, 7.037]]}}], "notes_on_the_results": {"why_null": "Values of rigid_work_of_separation_J_per_m2 that aren't known to be sound are left out.", "notes": ["in the first cell, the slab has buckled inside, so that in one of its inner planes, which was built flat, two elements lie 0.26 Å apart in height", "in the second cell, the slab has buckled inside, so that in one of its inner planes, which was built flat, two elements lie 0.37 Å apart in height", "in the slab's own method the sheet's conduction edge lies at −0.71 eV from the Fermi level, so with 0.1 eV of smearing electrons enter that band and hold the Fermi level there; the electron barrier uses HSE06's edge with its spin–orbit shift, which lies at −0.18 eV from that one", "a negative electron barrier means that there is none, and its size is overstated, by up to 0.18 eV, since in the slab's own method, which has no spin–orbit coupling, that band begins to fill so much later", "some of the sheet's atoms lie about a bond's length from the contact's, so mixed states may lie in its gap"]}, "run_times": ["starting structure from the learned potential PET-MAD, 2 runs (94 to 110 atoms): 60 to 72 s each on 16 vCPUs (AMD EPYC, Intel Xeon).", "r²SCAN+rVV10 relaxation in our DFT code (94 atoms): 393 s on 16 vCPUs (AMD EPYC).", "r²SCAN+rVV10 single point in our DFT code, 2 runs (94 to 110 atoms): 126 to 155 s each on 60 vCPUs (AMD EPYC).", "r²SCAN+rVV10 single points on the whole and its two parts in our DFT code (94 atoms): 162 s on 16 vCPUs (AMD EPYC).", "r²SCAN+rVV10 relaxation in our DFT code (110 atoms): 499 s on 60 vCPUs (AMD EPYC).", "r²SCAN+rVV10 single points on the whole and its two parts in our DFT code (110 atoms): 147 s on 60 vCPUs (AMD EPYC).", "HSE06 run on the free sheet of BiOBr for its spin–orbit shifts, without the coupling, started from r²SCAN, in our DFT code (6 atoms): 557 s on 16 vCPUs (Intel Xeon).", "HSE06 run on the free sheet of BiOBr for its spin–orbit shifts, with the coupling, started from r²SCAN, in our DFT code (6 atoms): 3,389 s on 16 vCPUs (Intel Xeon)."]}